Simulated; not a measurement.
{"formula": "BaRhPdSn2", "space_group": "I-4m2", "property": "orbital make-up of the electronic states", "method": {"name": "r²SCAN, with Löwdin's projections of the states", "program": "our DFT code", "known_error": "In our tests on 61 crystals, our DFT code and VASP agreed within 0.05 eV on a centre and 1 point on a share nine times in ten, but another choice of orbitals often changes a share by 10 to 60% of itself, and typically moves a centre by 0.1 eV, or by 0.3 for an early metal's d and 0.7 for a metal's p."}, "notes": ["Our DFT code projects the states on free atoms' orbitals, made orthogonal by Löwdin's method, and our own script averages over energy, so counts and shares are approximate.", "A shell's centre is the mean energy of the middle 80% of its filled states, over all its element's atoms, and its marks are the means around their 10% and 90% points. Its count includes its share of the bonds, so a formally empty shell has one too.", "Energies are from the Fermi level, and states are counted down to −12 eV, or −17 for Ba 5p, Sn 5s and Sn 5p. A shell may have gaps between its marks, so its centre is a mean and needn't be a level. Weight in a distant band can pull a mark far out, and the centre too.", "Densities of states are of both spins, and are converged to about 5%, except beside narrow peaks and in dips. Those at the Fermi level are averaged over about 0.1 eV, so beside a steep edge they take in its tail.", "The rest of the states lies in shells that aren't named, such as most elements' outer s, or in no orbital, as between the atoms. Most metals' empty p shells aren't projected on, so their neighbours' counts and shares take in part of that weight.", "The empty d shell of Ba is projected on for the shares, and not for the counts.", "The d shell of Ba is wide enough to take in part of the neighbours' states, so its weight at the Fermi level can be too high.", "These states are calculated without spin–orbit coupling, which would split Ba 5p and Sn 5p."], "values": {"filled_shells": {"Ba 5p": {"electrons_per_atom": 6.0, "centre_eV": -13.71, "lower_mark_eV": -13.9, "upper_mark_eV": -13.3}, "Rh 4d": {"electrons_per_atom": 8.6, "centre_eV": -2.16, "lower_mark_eV": -3.6, "upper_mark_eV": -0.8}, "Pd 4d": {"electrons_per_atom": 9.4, "centre_eV": -3.3, "lower_mark_eV": -4.3, "upper_mark_eV": -2.0}, "Sn 5s": {"electrons_per_atom": 1.5, "centre_eV": -7.58, "lower_mark_eV": -8.7, "upper_mark_eV": -3.0}, "Sn 5p": {"electrons_per_atom": 2.9, "centre_eV": -2.72, "lower_mark_eV": -5.1, "upper_mark_eV": -0.5}}, "states_at_the_fermi_level_per_eV_per_atom": 0.63, "mean_states_per_eV_per_atom_in_ranges_from_the_fermi_level": {"−1.5 to 0 eV": 0.52, "−0.3 to 0 eV": 0.68, "0 to 0.3 eV": 0.65, "0 to 1.5 eV": 0.51}, "shares_at_the_fermi_level_percent": {"Sn 5p": 36, "Rh 4d": 30, "Ba 5d": 14, "Pd 4d": 9, "Sn 5s": 3, "the rest": 8}, "states_at_the_fermi_level_per_eV_per_atom_of_its_element": {"Ba 5d": 0.43, "Rh 4d": 0.93, "Pd 4d": 0.3, "Sn 5s": 0.054, "Sn 5p": 0.56}}, "structure": {"cell": {"a": 4.687, "c": 11.39}, "sites": [["Ba", "2a", 0, 0, 0], ["Rh", "2c", 0, 0.5, 0.25], ["Pd", "2d", 0, 0.5, 0.75], ["Sn", "4e", 0, 0, 0.3564]], "relaxed_in": "r²SCAN", "starting_structure": "a calculated one from the Alexandria database"}, "ground_state": {"method": "r²SCAN", "program": "our DFT code", "energy_above_hull_meV_per_atom": 42, "magnetic_order": "none"}, "notes_on_the_results": {"notes": ["Within 1.5 eV of the Fermi level the density of states, per eV and atom and averaged over about 0.1 eV, is highest (0.88) at the lower end of that range. Within 1.5 eV of the Fermi level it is lowest (0.21) at −1.15 eV."]}, "run_times": {"this_property": ["Our DFT code, r²SCAN single point with density of states, 2 runs (5 atoms, 8×8×8 k-mesh, 15×15×15 k-mesh for the density of states): 95 s to 1.8 min each on 4 vCPUs (Intel Xeon).", "Of these, the runs added for the analysis of the shells (methods run: r²SCAN) used 7.2 vCPU-minutes.", "Of these, the runs added for the analysis of the Fermi level (methods run: r²SCAN) used 6.3 vCPU-minutes.", "A calculation may also rest on runs that weren't added for it."]}}